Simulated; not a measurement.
{"formula": "SrMn2Cl6", "space_group": "P-31m", "property": "magnetic ordering temperature, exchange couplings and magnons", "method": {"name": "r²SCAN+U+rVV10 (U = 1.7 eV on Mn) fit to collinear orders' energies, with a classical Monte Carlo", "program": "The DFT code and UppASD 6.0.2", "known_error": "On oxides and fluorides with a U it was mostly too low, and came within a quarter of the measured ordering temperature for 7 of 9 in our first test but only 1 of 11 in a second, where it gave 0.1 to 2 times the measured one, and it was far too high for a ferromagnetic iodide."}, "notes": ["These values belong to the calculated collinear order, which may well not be the real one, and another order would have others.", "The couplings are from the energies of collinear orders, with the relaxed crystal held. 12 runs were made, in cells of up to 18 atoms. The k-meshes have 24 to 64 points.", "The magnons are from linear spin-wave theory without anisotropy.", "The Curie–Weiss temperature is much rougher than an ordering temperature, and can have the wrong sign where couplings compete.", "A coupling's neighbours are the number of such pairs that an atom of its first site has, on average.", "With the same couplings, quantum spins S would have mean-field and Curie–Weiss temperatures (S + 1)/S times as large as these classical ones.", "With a U the couplings and magnons may still be too strong. Classical spins order too low, which can hide that in the temperature.", "The remaining notes are on the crystal's structure and ground state.", "In our tests on five chlorides and bromides, the gap in r²SCAN with a U was up to 1.5 eV too narrow.", "r²SCAN+U+rVV10 can choose the wrong magnetic order, or give one to a crystal that really has none."], "caution": "Some of these results are doubtful; see the notes after them.", "structure": {"cell": {"a": 6.527, "c": 6.221}, "sites": [["Sr", "1a", 0, 0, 0], ["Mn", "2d", "1/3", "2/3", 0.5], ["Cl", "6k", 0.3618, 0, 0.2691]], "relaxed_in": "r²SCAN+U+rVV10 (U = 1.7 eV on Mn)", "starting_structure": "a guess, made by putting other elements into another crystal's structure, and relaxing or resizing it with learned potentials"}, "values": {"neel_temperature_K": 9.3, "mean_field_temperature_K": 17, "curie_weiss_temperature_K": 15, "model_keeps_the_order": true, "magnon_bandwidth_meV": 3.4, "fastest_magnon_speed_km_per_s": 0.17, "slowest_magnon_speed_km_per_s": 0.1, "mean_spins_with_what_they_induce_μB": {"Mn": 5.0}, "chief_couplings": [{"pair": "Mn–Mn", "distance_Å": 3.77, "neighbours": 3, "spins": "parallel", "J_meV": 1.36}, {"pair": "Mn–Mn", "distance_Å": 6.22, "neighbours": 2, "spins": "opposed", "J_meV": -0.13}]}, "ground_state": {"method": "r²SCAN+U+rVV10", "program": "dft", "energy_above_hull_meV_per_atom": 18, "magnetic_order": "antiferromagnetic", "kind_of_order_is_decided_in_this_method": false}, "notes_on_the_results": {"notes": ["They are fitted to E = −Σ J e·e over pairs of unit vectors, so a positive J favours parallel spins. There are 5 couplings, out to 7.5 Å, which take in those of longer bonds. Of the couplings, 3 are too small to tell from none, and taken as none. The fit misses the energies by 0.11 meV per spin, where those energies span 4.4 meV per spin. So large a misfit could hide weak couplings that matter, so the results are rough.", "All of one atom's couplings add up to: Mn +4.34 meV. In such a sum each counts as positive where it favours this order. In the model, parallel spins lie 0.25 meV per spin above this order, with the structure held.", "In the model this order is stable against every small turn, so no spiral, canting or other order lies lower.", "The remaining notes are on the crystal's structure and ground state.", "The magnetic order is undecided, since the lowest states are too close to rank with confidence.", "The gap depends on the order: in r²SCAN+U+rVV10 and on the same k-points, another state, with a net moment of 10.0 μB per formula unit, has a gap that is 0.12 eV narrower."]}, "run_times": {"this_property": ["r²SCAN+U+rVV10 single point, 5 runs (spin-polarised): from 12 s (9 atoms, 4×4×4 k-mesh) to 31 s (18 atoms, 32 k-points) on 4 vCPUs (Intel Xeon), summing to 1.8 min.", "r²SCAN+U+rVV10 single point, 7 runs (18 atoms, 24 k-points, spin-polarised): 8 to 15 s each on 16 vCPUs (Intel Xeon), summing to 79 s.", "UppASD, classical Heisenberg Monte Carlo temperature scan with the model's ground state and spin waves (4 spins and 10 couplings per cell, supercells of some thousands of spins): 15 s on 16 vCPUs (Intel Xeon).", "Together these used 32 vCPU-minutes."]}}